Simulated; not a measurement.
{"material": "SrZrO₃/LaIn₀.₇₅Lu₀.₂₅O₃ on Ba₀.₅Pb₀.₅SnO₃(001)", "family": "junctions of perovskite oxides", "design": {"substrate": "Ba0.5Pb0.5SnO3", "face": "001", "first": "SrZrO3", "second": "LaIn0.75Lu0.25O3"}, "junction": "SrZrO₃/LaIn₀.₇₅Lu₀.₂₅O₃ on Ba₀.₅Pb₀.₅SnO₃(001)", "structure": "perovskite", "substrate": "Ba₀.₅Pb₀.₅SnO₃", "face": "(001)", "method": {"program": "dft", "version": "0.2.0 for most permittivities and relaxations of superlattices", "settings": "PAW at 520 eV. Each layer is relaxed in r²SCAN as a strained bulk crystal. Its band edges are those of a dielectric-dependent hybrid, which is PBE0 with its share of exact exchange set once to the inverse of the layer's electronic permittivity in r²SCAN. r²SCAN adds the shifts from a finer k-mesh and from spin–orbit coupling. The potentials at the atoms of an r²SCAN superlattice line up the two layers, whose middles are held while the interfaces relax, and the barriers are the mean of its two interfaces'."}, "check_against_measurements": {"summary": "The barrier for holes was compared with five measured junctions (Schafranek et al., 2011; Treske et al., 2015; Baniecki et al., 2017; Kim et al., 2019; Hoffmann et al., 2026), which are too few for a verdict. Two of the five are photoemission values that their authors think 0.3 and 0.4 eV too small, and two more junctions were left out since laboratories disagree. Its mean error was 0.58 eV in a value, more than the measured values' mean size of 0.34 eV, and 0.43 eV in a change between two junctions, which beats predicting no change (0.73 eV) only through one of the five. Two barriers calculated as 1.1 eV were measured as 0.16 and 0.30 eV, and one calculated as −0.54 eV as 0.15 eV. HSE06, which hadn't been chosen beforehand, did better on the same five, with 0.37 eV in a value and 0.16 eV in a change. The barrier for electrons did worse than predicting no change, with a mean error of 1.2 eV on six junctions, whose values were derived from valence offsets and gaps, or from tunnelling fits that their authors call underestimates (Kim et al., 2017 and 2019; Cho et al., 2021). Alloys and the gaps are unchecked.", "properties": {"barrier for holes": {"bar": "missed, with too few cases, an error in a change of 0.43 eV, against a bar of 0.35 and 0.73 for predicting no change, and an error in a value of 0.58 eV, against a bar of 0.17", "least_change_taken_as_resolved": "0.75 eV"}}, "failed": {"barrier for electrons": "an error in a change of 0.83 eV, against a bar of 0.13 and 0.27 for predicting no change"}}, "warnings": "An alloy is one small ordered cell, the interfaces are undoped, and the atoms don't vibrate. Whether a layer could be grown, or would relax its strain, separate or take another structure, is untested. Each bulk layer keeps a centre of inversion, so a ferroelectric is calculated unpolarised. The superlattice's free planes can polarise. In five junctions with a titanate, barring their moves in the plane changed the r²SCAN line-up by up to 0.05 eV. Relaxed in the DFT code's r²SCAN, eleven alloys' lattice constants lay from 0.1% below to 0.8% above the interpolated ones, so an alloy's strains can be out by that much. Two B cations in equal amounts are in rock-salt order, whose gap may be far from a random alloy's. The layers share an AO plane at one interface and a BO₂ plane at the other, and the barriers are the mean of the two. Those planes leave no charge even where the cations' valences differ, so any electron gas is left out.", "definitions": "The barrier for electrons is the second layer's conduction edge less the first's, and that for holes is the first's valence edge less the second's. Of the four methods, the last is the result, and the only one that the check against measurements speaks of. The substrate only sets the lattice in the plane. Strain is positive under tension, against a lattice that in an alloy is interpolated linearly between calculated ones.", "barriers_from_the_first_layer_into_the_second_eV": {"r²SCAN": {"electrons": 0.186, "holes": -0.719}, "HSE06": {"electrons": 0.1, "holes": -0.568}, "dielectric-dependent hybrid": {"electrons": 0.039, "holes": -0.649}, "that hybrid with spin–orbit coupling": {"electrons": 0.048, "holes": -0.787}}, "calculated_alignment": "between straddling and staggered, as one barrier is under 0.1 eV", "layers": [{"material": "SrZrO₃", "is_an_ordered_model_of_an_alloy": false, "strains_along_the_cell_vectors_in_the_plane_percent": [-0.19, -0.19], "principal_strains_in_the_plane_percent": [-0.19, -0.19], "strain_along_the_growth_percent": 0.03, "mean_bonds_A": {"Zr–O": 2.099}, "mean_B_O_B_angles_degrees": {"in the plane": 155.9, "across the plane": 155.8}, "electronic_permittivity_r2scan": 4.25, "share_of_exact_exchange": 0.236, "orbitals_of_the_edges_r2scan": {"valence": {"O 2p": 0.979, "Sr 5s": 0.009}, "conduction": {"O 2p": 0.024, "Zr 4d": 0.975}}, "gap_eV": {"r²SCAN": 4.284, "HSE06": 5.303, "dielectric-dependent hybrid": 5.933, "that hybrid with spin–orbit coupling": 5.927}, "structure_before_relaxing_A": {"symbols": ["O", "O", "O", "O", "O", "O", "O", "O", "O", "O", "O", "O", "Zr", "Zr", "Zr", "Zr", "Sr", "Sr", "Sr", "Sr"], "cell": [[5.801, 0.0, 0.0], [0.0, 5.801, 0.0], [0.0, 0.0, 8.229349]], "positions": [[1.305225, 1.595275, -0.205719], [4.205725, 1.305225, 0.205719], [1.595275, 4.495775, -0.205719], [4.495775, 4.205725, 0.205719], [0.290071, 0.0, 2.057337], [2.610429, 2.9005, 2.057337], [1.305225, 1.595275, 4.320393], [4.205725, 1.305225, 3.908955], [1.595275, 4.495775, 4.320393], [4.495775, 4.205725, 3.908955], [-0.290071, 0.0, 6.172011], [3.190571, 2.9005, 6.172011], [0.0, 0.0, 0.0], [2.9005, 2.9005, 0.0], [0.0, 0.0, 4.114674], [2.9005, 2.9005, 4.114674], [2.9005, 0.0, 2.057337], [0.0, 2.9005, 2.057337], [2.9005, 0.0, 6.172011], [0.0, 2.9005, 6.172011]]}, "structure_after_relaxing_A": {"symbols": ["O", "O", "O", "O", "O", "O", "O", "O", "O", "O", "O", "O", "Zr", "Zr", "Zr", "Zr", "Sr", "Sr", "Sr", "Sr"], "cell": [[5.801, 0.0, 0.0], [0.0, 5.801, 0.0], [0.0, 0.0, 8.222227]], "positions": [[1.241155, 1.660288, 7.901134], [4.141655, 1.240212, 0.321092], [1.659345, 4.560788, 7.901134], [4.559845, 4.140712, 0.321092], [0.428928, 0.10374, 2.055557], [2.471572, 3.00424, 2.055557], [1.241155, 1.660288, 4.432206], [4.141655, 1.240212, 3.790021], [1.659345, 4.560788, 4.432206], [4.559845, 4.140712, 3.790021], [5.372072, -0.10374, 6.16667], [3.329428, 2.79676, 6.16667], [0.0, 0.0, -0.0], [2.9005, 2.9005, -0.0], [0.0, 0.0, 4.111113], [2.9005, 2.9005, 4.111113], [2.935611, -0.169253, 2.055557], [-0.035111, 2.731247, 2.055557], [2.865389, 0.169253, 6.16667], [0.035111, 3.069753, 6.16667]]}}, {"material": "LaIn₀.₇₅Lu₀.₂₅O₃", "is_an_ordered_model_of_an_alloy": true, "strains_along_the_cell_vectors_in_the_plane_percent": [-0.97, -0.97], "principal_strains_in_the_plane_percent": [-0.97, -0.97], "strain_along_the_growth_percent": 1.04, "mean_bonds_A": {"In–O": 2.167, "Lu–O": 2.187}, "warning": "The spin–orbit shift of a valence edge with Lu 4f in it is r²SCAN's, and is too large. In LaLuO₃ the DFT code gives 0.21 eV in r²SCAN, and 0.04 eV in the hybrid itself.", "mean_B_O_B_angles_degrees": {"in the plane": 144.3, "across the plane": 143.1}, "electronic_permittivity_r2scan": 4.44, "share_of_exact_exchange": 0.225, "orbitals_of_the_edges_r2scan": {"valence": {"O 2p": 0.759, "In 4d": 0.016, "Lu 5p": 0.005, "Lu 4f": 0.19, "La 5p": 0.011, "La 5d": 0.012}, "conduction": {"O 2s": 0.236, "O 2p": 0.144, "In 5s": 0.296, "Lu 6s": 0.024, "La 5s": 0.022, "La 6s": 0.232, "La 5d": 0.011, "La 4f": 0.029}}, "gap_eV": {"r²SCAN": 3.751, "HSE06": 4.834, "dielectric-dependent hybrid": 5.323, "that hybrid with spin–orbit coupling": 5.188}, "structure_before_relaxing_A": {"symbols": ["O", "O", "O", "O", "O", "O", "O", "O", "O", "O", "O", "O", "In", "In", "In", "Lu", "La", "La", "La", "La"], "cell": [[5.801, 0.0, 0.0], [0.0, 5.801, 0.0], [0.0, 0.0, 8.332743]], "positions": [[1.305225, 1.595275, -0.20833], [4.205725, 1.305225, 0.20833], [1.595275, 4.495775, -0.20833], [4.495775, 4.205725, 0.20833], [0.290034, 0.0, 2.083186], [2.610466, 2.9005, 2.083186], [1.305225, 1.595275, 4.374702], [4.205725, 1.305225, 3.958041], [1.595275, 4.495775, 4.374702], [4.495775, 4.205725, 3.958041], [-0.290034, 0.0, 6.249557], [3.190534, 2.9005, 6.249557], [0.0, 0.0, 0.0], [2.9005, 2.9005, 0.0], [0.0, 0.0, 4.166372], [2.9005, 2.9005, 4.166372], [2.9005, 0.0, 2.083186], [0.0, 2.9005, 2.083186], [2.9005, 0.0, 6.249557], [0.0, 2.9005, 6.249557]]}, "structure_after_relaxing_A": {"symbols": ["O", "O", "O", "O", "O", "O", "O", "O", "O", "O", "O", "O", "In", "In", "In", "Lu", "La", "La", "La", "La"], "cell": [[5.801, 0.0, 0.0], [0.0, 5.801, 0.0], [-0.026279, -0.032715, 8.369832]], "positions": [[1.136745, 1.702985, 7.856391], [4.062253, 1.163352, 0.505859], [1.712468, 4.604933, 7.863972], [4.637976, 4.0653, 0.513441], [0.659178, 0.239592, 2.082748], [2.251494, 3.134536, 2.080585], [1.113998, 1.73189, 4.687332], [4.053574, 1.126466, 3.655347], [1.721147, 4.641818, 4.714484], [4.660723, 4.036395, 3.6825], [5.115543, -0.272307, 6.287084], [3.523227, 2.633749, 6.289247], [0.0, -0.0, -0.0], [2.9005, 2.9005, -0.0], [-0.01314, -0.016358, 4.184916], [2.88736, 2.884142, 4.184916], [2.980059, -0.268091, 2.064733], [-0.076039, 2.618521, 2.083806], [2.794662, 0.235376, 6.305099], [0.04976, 3.149764, 6.286026]]}}], "superlattice": {"thicknesses_A": {"LaIn₀.₇₅Lu₀.₂₅O₃": 23.0, "SrZrO₃": 26.7}, "atoms_held": [1, 3, 6, 8, 11, 14, 17, 20, 23, 26, 29, 31, 34, 36, 39, 42, 45, 48, 51, 53, 56, 59, 63, 66, 70, 73, 76, 79, 82, 85, 89, 92, 95, 98, 102, 105, 108, 111, 115, 118], "structure_before_relaxing_A": {"symbols": ["O", "O", "O", "O", "O", "O", "O", "O", "O", "O", "O", "O", "O", "O", "O", "O", "O", "O", "O", "O", "O", "O", "O", "O", "O", "O", "O", "O", "O", "O", "O", "O", "O", "In", "In", "In", "In", "In", "In", "In", "In", "Lu", "Lu", "Lu", "La", "La", "La", "La", "La", "La", "La", "La", "La", "La", "La", "O", "O", "O", "O", "O", "O", "O", "O", "O", "O", "O", "O", "O", "O", "O", "O", "O", "O", "O", "O", "O", "O", "O", "O", "O", "O", "O", "O", "O", "O", "O", "O", "O", "O", "O", "O", "O", "O", "O", "Zr", "Zr", "Zr", "Zr", "Zr", "Zr", "Zr", "Zr", "Zr", "Zr", "Zr", "Zr", "Zr", "Sr", "Sr", "Sr", "Sr", "Sr", "Sr", "Sr", "Sr", "Sr", "Sr", "Sr", "Sr", "Sr"], "cell": [[5.801, 0.0, 0.0], [0.0, 5.801, 0.0], [-0.072267, -0.089966, 49.739276]], "positions": [[1.090757, 1.645734, 49.225835], [1.136745, 1.702985, 7.856391], [1.110466, 1.67027, 16.226223], [4.035974, 1.130637, 8.875691], [4.009695, 1.097922, 17.245523], [1.66648, 4.547682, 49.233416], [1.712468, 4.604933, 7.863972], [1.686189, 4.572218, 16.233804], [4.611697, 4.032585, 8.883273], [4.585418, 3.99987, 17.253105], [0.659178, 0.239592, 2.082748], [0.632899, 0.206877, 10.45258], [0.60662, 0.174162, 18.822412], [2.251494, 3.134536, 2.080585], [2.225215, 3.101821, 10.450417], [2.198936, 3.069106, 18.820249], [1.113998, 1.73189, 4.687332], [1.087719, 1.699175, 13.057164], [1.06144, 1.66646, 21.426996], [4.053574, 1.126466, 3.655347], [4.027295, 1.093751, 12.025179], [4.001016, 1.061036, 20.395011], [1.721147, 4.641818, 4.714484], [1.694868, 4.609103, 13.084316], [1.668589, 4.576388, 21.454148], [4.660723, 4.036395, 3.6825], [4.634444, 4.00368, 12.052332], [4.608165, 3.970965, 20.422164], [5.115543, 5.528693, 6.287084], [5.089264, 5.495978, 14.656916], [3.523227, 2.633749, 6.289247], [3.496948, 2.601034, 14.659079], [3.470669, 2.568319, 23.028911], [0.0, 0.0, 0.0], [5.774721, 5.768285, 8.369832], [5.748442, 5.73557, 16.739664], [2.874221, 2.867785, 8.369832], [2.847942, 2.83507, 16.739664], [5.78786, 5.784642, 4.184916], [5.761581, 5.751927, 12.554748], [5.735302, 5.719212, 20.92458], [2.88736, 2.884142, 4.184916], [2.861081, 2.851427, 12.554748], [2.834802, 2.818712, 20.92458], [2.980059, 5.532909, 2.064733], [2.95378, 5.500194, 10.434565], [2.927501, 5.467479, 18.804397], [5.724961, 2.618521, 2.083806], [5.698682, 2.585806, 10.453638], [5.672403, 2.553091, 18.82347], [2.794662, 0.235376, 6.305099], [2.768383, 0.202661, 14.674931], [0.04976, 3.149764, 6.286026], [0.023481, 3.117049, 14.655858], [-0.002798, 3.084334, 23.02569], [1.168888, 1.570322, 24.751502], [1.168888, 1.570322, 32.973729], [1.168888, 1.570322, 41.195956], [4.069388, 1.150246, 25.393687], [4.069388, 1.150246, 33.615914], [4.069388, 1.150246, 41.838141], [4.141655, 1.240212, 0.321092], [1.587078, 4.470822, 24.751502], [1.587078, 4.470822, 32.973729], [1.587078, 4.470822, 41.195956], [4.487578, 4.050746, 25.393687], [4.487578, 4.050746, 33.615914], [4.487578, 4.050746, 41.838141], [4.559845, 4.140712, 0.321092], [0.356661, 0.013774, 27.128152], [0.356661, 0.013774, 35.350379], [0.356661, 0.013774, 43.572606], [2.399305, 2.914274, 27.128152], [2.399305, 2.914274, 35.350379], [2.399305, 2.914274, 43.572606], [1.168888, 1.570322, 29.504801], [1.168888, 1.570322, 37.727028], [1.168888, 1.570322, 45.949255], [4.069388, 1.150246, 28.862616], [4.069388, 1.150246, 37.084843], [4.069388, 1.150246, 45.30707], [1.587078, 4.470822, 29.504801], [1.587078, 4.470822, 37.727028], [1.587078, 4.470822, 45.949255], [4.487578, 4.050746, 28.862616], [4.487578, 4.050746, 37.084843], [4.487578, 4.050746, 45.30707], [5.299805, 5.607294, 23.017038], [5.299805, 5.607294, 31.239265], [5.299805, 5.607294, 39.461492], [5.299805, 5.607294, 47.683719], [3.257161, 2.706794, 31.239265], [3.257161, 2.706794, 39.461492], [3.257161, 2.706794, 47.683719], [5.728733, 5.711034, 25.072595], [5.728733, 5.711034, 33.294822], [5.728733, 5.711034, 41.517049], [2.828233, 2.810534, 25.072595], [2.828233, 2.810534, 33.294822], [2.828233, 2.810534, 41.517049], [2.9005, 2.9005, 0.0], [5.728733, 5.711034, 29.183708], [5.728733, 5.711034, 37.405935], [5.728733, 5.711034, 45.628162], [2.828233, 2.810534, 29.183708], [2.828233, 2.810534, 37.405935], [2.828233, 2.810534, 45.628162], [2.863344, 5.541781, 27.128152], [2.863344, 5.541781, 35.350379], [2.863344, 5.541781, 43.572606], [5.693622, 2.641281, 27.128152], [5.693622, 2.641281, 35.350379], [5.693622, 2.641281, 43.572606], [2.793122, 0.079287, 23.017038], [2.793122, 0.079287, 31.239265], [2.793122, 0.079287, 39.461492], [2.793122, 0.079287, 47.683719], [-0.037156, 2.979787, 31.239265], [-0.037156, 2.979787, 39.461492], [-0.037156, 2.979787, 47.683719]]}, "structure_after_relaxing_A": {"symbols": ["O", "O", "O", "O", "O", "O", "O", "O", "O", "O", "O", "O", "O", "O", "O", "O", "O", "O", "O", "O", "O", "O", "O", "O", "O", "O", "O", "O", "O", "O", "O", "O", "O", "In", "In", "In", "In", "In", "In", "In", "In", "Lu", "Lu", "Lu", "La", "La", "La", "La", "La", "La", "La", "La", "La", "La", "La", "O", "O", "O", "O", "O", "O", "O", "O", "O", "O", "O", "O", "O", "O", "O", "O", "O", "O", "O", "O", "O", "O", "O", "O", "O", "O", "O", "O", "O", "O", "O", "O", "O", "O", "O", "O", "O", "O", "O", "Zr", "Zr", "Zr", "Zr", "Zr", "Zr", "Zr", "Zr", "Zr", "Zr", "Zr", "Zr", "Zr", "Sr", "Sr", "Sr", "Sr", "Sr", "Sr", "Sr", "Sr", "Sr", "Sr", "Sr", "Sr", "Sr"], "cell": [[5.801, 0.0, 0.0], [0.0, 5.801, 0.0], [-0.072267, -0.089966, 49.739276]], "positions": [[1.111408, 1.688958, 49.452929], [1.136745, 1.702985, 7.856391], [1.1121, 1.666541, 16.21635], [4.035974, 1.130637, 8.875691], [4.005302, 1.092214, 17.247879], [1.724743, 4.546691, 49.431275], [1.712468, 4.604933, 7.863972], [1.68478, 4.569378, 16.230002], [4.611697, 4.032585, 8.883273], [4.58486, 3.998061, 17.264495], [0.632464, 0.218851, 2.107642], [0.632899, 0.206877, 10.45258], [0.600429, 0.171678, 18.810793], [2.298975, 3.104317, 2.060346], [2.225215, 3.101821, 10.450417], [2.203213, 3.058354, 18.811498], [1.112653, 1.741137, 4.677814], [1.087719, 1.699175, 13.057164], [1.01147, 1.684487, 21.368518], [4.050941, 1.1339, 3.651745], [4.027295, 1.093751, 12.025179], [3.989214, 1.042883, 20.408227], [1.725187, 4.648884, 4.706917], [1.694868, 4.609103, 13.084316], [1.584083, 4.495114, 21.418619], [4.661159, 4.037821, 3.675062], [4.634444, 4.00368, 12.052332], [4.589682, 3.956056, 20.468179], [5.114335, 5.529129, 6.286809], [5.089264, 5.495978, 14.656916], [3.525393, 2.633838, 6.289006], [3.496948, 2.601034, 14.659079], [3.412314, 2.676515, 23.066816], [0.018606, -0.012742, 0.003048], [5.774721, 5.768285, 8.369832], [5.745476, 5.735596, 16.737518], [2.874221, 2.867785, 8.369832], [2.848664, 2.83176, 16.738694], [5.779488, 5.786654, 4.190039], [5.761581, 5.751927, 12.554748], [5.735634, 5.714021, 20.911284], [2.896305, 2.893466, 4.189263], [2.861081, 2.851427, 12.554748], [2.809553, 2.79922, 20.918778], [2.960551, 5.563781, 2.056804], [2.95378, 5.500194, 10.434565], [2.919005, 5.460537, 18.806153], [5.736558, 2.61659, 2.07468], [5.698682, 2.585806, 10.453638], [5.671583, 2.553263, 18.841365], [2.792356, 0.237819, 6.305134], [2.768383, 0.202661, 14.674931], [0.052899, 3.149698, 6.285352], [0.023481, 3.117049, 14.655858], [-0.006766, 3.089103, 22.931429], [1.12801, 1.619945, 24.669466], [1.168888, 1.570322, 32.973729], [1.168334, 1.569202, 41.193492], [4.050692, 1.15851, 25.459431], [4.069388, 1.150246, 33.615914], [4.066633, 1.149, 41.835912], [4.085221, 1.248313, 0.499244], [1.546967, 4.453623, 24.703441], [1.587078, 4.470822, 32.973729], [1.586108, 4.469392, 41.196141], [4.475838, 4.064253, 25.438938], [4.487578, 4.050746, 33.615914], [4.485492, 4.048834, 41.83757], [4.564164, 4.083527, 0.499741], [0.376212, 0.035142, 27.124609], [0.356661, 0.013774, 35.350379], [0.354201, 0.015858, 43.573872], [2.383125, 2.91958, 27.128062], [2.399305, 2.914274, 35.350379], [2.395246, 2.909005, 43.573468], [1.170808, 1.575612, 29.511451], [1.168888, 1.570322, 37.727028], [1.168869, 1.573222, 45.958958], [4.074803, 1.161993, 28.866187], [4.069388, 1.150246, 37.084843], [4.065385, 1.154208, 45.298229], [1.586536, 4.476587, 29.503743], [1.587078, 4.470822, 37.727028], [1.587772, 4.467896, 45.946051], [4.480582, 4.065047, 28.858892], [4.487578, 4.050746, 37.084843], [4.479984, 4.049704, 45.296617], [5.204567, 5.527561, 23.072103], [5.301444, 5.609556, 31.237137], [5.299805, 5.607294, 39.461492], [5.265984, 5.574376, 47.661176], [3.257402, 2.712324, 31.238258], [3.257161, 2.706794, 39.461492], [3.277223, 2.686317, 47.698869], [5.695461, 5.744277, 25.064554], [5.728733, 5.711034, 33.294822], [5.728278, 5.709896, 41.523585], [2.845591, 2.82581, 25.072867], [2.828233, 2.810534, 33.294822], [2.826824, 2.808985, 41.515779], [2.859034, 2.904479, -0.019698], [5.731787, 5.718106, 29.181651], [5.728733, 5.711034, 37.405935], [5.718527, 5.7151, 45.646426], [2.825562, 2.813542, 29.18494], [2.828233, 2.810534, 37.405935], [2.827228, 2.812748, 45.619517], [2.863345, 5.539874, 27.159108], [2.863344, 5.541781, 35.350379], [2.858799, 5.541526, 43.570872], [5.690447, 2.653503, 27.143452], [5.693622, 2.641281, 35.350379], [5.690363, 2.639116, 43.572656], [2.753993, 0.121216, 22.98027], [2.79473, 0.080566, 31.244497], [2.793122, 0.079287, 39.461492], [2.788864, 0.090567, 47.65623], [-0.038055, 2.98313, 31.244759], [-0.037156, 2.979787, 39.461492], [-0.038023, 3.009912, 47.67254]]}}, "run_times": ["r²SCAN relaxation of a strained layer in the DFT code, 4 runs (20 atoms): 58 to 102 s each on 16 vCPUs (Intel Xeon).", "r²SCAN bands and permittivity of a strained layer in the DFT code, 2 runs (20 atoms): 114 to 210 s each on 16 vCPUs (Intel Xeon).", "r²SCAN, HSE06, dielectric-dependent hybrid and spin–orbit levels of a strained layer in the DFT code, 2 runs (20 atoms): 118 to 419 s each on 16 vCPUs (AMD EPYC, Intel Xeon).", "r²SCAN relaxation of the superlattice (120 atoms): 210 s on 16 vCPUs (AMD EPYC)."]}